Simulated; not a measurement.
{"formula": "La2GeTe", "space_group": "R3m", "property": "relaxed structure and formation energy", "method": {"name": "r²SCAN+rVV10", "program": "dft"}, "notes": ["A learned potential took the relaxation's first steps, and DFT finished it. No distortion of lower symmetry was looked for, except any that an order of spins or orbitals brings, so the crystal may be unstable against one.", "The values with spin–orbit coupling rest on a further run, with no atom moved. All the others leave it out.", "The hull is built from a list of measured and predicted phases of these elements, in the same method. Most of those were relaxed by a learned potential and then loosely by DFT, which in a few left the potential's cell as it was.", "A label such as La1 counts that element's sites, in the structure's order.", "The formation energy is relative to double hcp La, diamond Ge and trigonal Te."], "caution": "Some of these results are doubtful; see the notes after them.", "values": {"formation_energy_eV_per_atom": -1.424, "energy_above_hull_meV_per_atom": 70, "cohesive_energy_eV_per_atom": 5.18, "band_gap_eV": 0.15, "gap_is_direct": true, "least_direct_gap_eV": 0.15, "density_g_per_cm3": 6.04, "volume_Å3_per_atom": 32.87, "magnetic_order": "none", "formation_energy_with_spin_orbit_eV_per_atom": -1.423, "band_gap_with_spin_orbit_eV": 0.14, "least_direct_gap_with_spin_orbit_eV": 0.14, "dimensions_of_bonding": 3, "is_polar": true, "nearest_neighbours_Å": {"La–Ge": 3.06, "La–Te": 3.34}, "neighbours": {"La1": "3 Ge at 3.08 Å and 3 Te at 3.38 Å", "La2": "3 Ge at 3.06 Å and 3 Te at 3.34 Å", "Ge": "6 La (3 at 3.06 and 3 at 3.08 Å) [octahedron]", "Te": "6 La (3 at 3.34 and 3 at 3.38 Å) [TeLa₆ trigonal prism]"}, "lowest_mixture_of_other_formulas": [{"formula": "La3GeTe2", "space_group": "Fddd", "share_of_atoms": 0.75, "formation_energy_eV_per_atom": -1.658, "structure_is_from": "Alexandria"}, {"formula": "LaGe", "space_group": "Cmcm", "share_of_atoms": 0.25, "formation_energy_eV_per_atom": -0.961, "structure_is_from": "the Materials Project"}], "energy_above_that_mixture_meV_per_atom": 60}, "structure": {"cell": {"a": 4.426, "c": 23.255}, "sites": [["La", "3a", 0, 0, 0], ["La", "3a", 0, 0, 0.1876], ["Ge", "3a", 0, 0, 0.593], ["Te", "3a", 0, 0, 0.7618]], "relaxed_in": "r²SCAN+rVV10", "before_relaxation": {"source": "a calculated one from the Alexandria database", "space_group": "R3m", "cell": {"a": 4.44, "c": 23.29}, "sites": [["La", "3a", 0, 0, 0], ["La", "3a", 0, 0, 0.1871], ["Ge", "3a", 0, 0, 0.5928], ["Te", "3a", 0, 0, 0.7616]]}}, "notes_on_the_results": {"notes": ["With a gap as narrow as this crystal's, r²SCAN+rVV10 can put the wrong valley lowest, as it does in Ge.", "Through its 3 Te, each La shares a face with 1 La, and corners with 12 La (La–Te–La 82 to 135°). That count leaves out Ge.", "The crystal lies 70 meV per atom above another structure of this formula, one from Alexandria in space group R-3m. That structure has a formation energy of −1.494 eV per atom and 32.6 Å³ per atom, and is listed with 4 atoms in its primitive cell. On its own mesh of k-points, that structure's gap is zero in r²SCAN+rVV10.", "No moments survive from a start with parallel spins.", "The band gap is direct, at the zone-boundary point k = (0, 0.5, 1). Here k is in the reciprocal axes of the conventional cell.", "Spin–orbit coupling changes the gap by at most a third, and on average narrows the direct gaps by under a third of the least one, so the bands are taken not to be inverted by it.", "In r²SCAN+rVV10, a gap as narrow as this crystal's is often half the real one, or less."], "on_the_method": {"known_error": "On compounds with a large volume per atom in our tests, it missed measured formation enthalpies by 0.06 eV per atom and volumes by 1.7% on average. Its competing phases and elements may have used any of our builds. Put on one zero, their energies agreed within 0.13 meV per atom in nine of ten, but about one magnetic run in fifty ended in another state."}}, "run_times": {"relaxation_and_ground_state": ["The learned potential PET-MAD, first guess at the structure, which DFT may not use (4 atoms): 12 s on 4 vCPUs (Intel Xeon).", "r²SCAN+rVV10 single point, 6 runs (4 atoms): from 9 s (108 k-points) to 19 s (75 k-points, spin-polarised) on 4 vCPUs (Intel Xeon), summing to 78 s.", "r²SCAN+rVV10 relaxation (4 atoms, 196 k-points, 5 steps): 15 s on 4 vCPUs (Intel Xeon).", "r²SCAN+rVV10 single point with band energies, 2 runs (4 atoms, 196 k-points): 9 s (bands at 5 k-points) and 16 s (bands at 99 k-points) on 4 vCPUs (Intel Xeon).", "r²SCAN+rVV10+SOC single point with band energies (4 atoms, 108 k-points, bands at 8 k-points): 23 s on 4 vCPUs (Intel Xeon).", "r²SCAN+rVV10+SOC single point with band energies (4 atoms, 108 k-points, with a search for the band edges over many further k-points): 6 s on 16 vCPUs (Intel Xeon).", "Together these used 12 vCPU-minutes."]}}